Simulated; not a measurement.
{"formula": "Rb3Y2PuTe6", "space_group": "C2/m", "property": "Bader charges", "method": {"name": "r²SCAN+rVV10, with Bader's analysis of the density", "program": "our DFT code", "known_error": "In our tests on over 100 crystals, our DFT code's and VASP's mean charges of an element differed by 0.01 e in the median, and by about 0.3 e at most, in perchlorates, where our DFT code's match a calculation with all the electrons."}, "notes": ["A Bader charge is not an oxidation state: in a salt it's usually smaller, and in an alloy it also counts how the atoms share the space.", "Our own script averages the atoms' charges, and gives any maximum of the density on a bond between two like atoms of a non-metal or metalloid to those atoms.", "The values leave out spin–orbit coupling.", "The remaining notes are on the crystal's structure and ground state.", "A partly filled 5f shell has several states in r²SCAN, and a calculation can end in one that is up to 0.1 eV per atom above the lowest, with another gap and another ranking of the magnetic orders.", "With moments on an open 5f shell, the gap in r²SCAN+rVV10 was typically one to two thirds of HSE06's in our tests, both without spin–orbit coupling, which may narrow them.", "r²SCAN+rVV10 can choose the wrong magnetic order, or give one to a crystal that really has none."], "caution": "The crystal's structure or ground state is in some doubt; see the notes after the results.", "structure": {"cell": {"a": 7.838, "b": 13.609, "c": 8.811, "beta": 107.3}, "sites": [["Rb", "2a", 0, 0, 0], ["Rb", "4g", 0, 0.335, 0], ["Y", "4h", 0, 0.1669, 0.5], ["Pu", "2d", 0, 0.5, 0.5], ["Te", "4i", 0.2292, 0, 0.7021], ["Te", "8j", 0.2369, 0.3307, 0.7029]], "relaxed_in": "r²SCAN+rVV10", "starting_structure": "a calculated one from the Alexandria database"}, "values": {"mean_charges_e": {"Rb": 0.78, "Y": 1.89, "Pu": 1.63, "Te": -1.29}, "mean_basin_volumes_Å3": {"Rb": 29.7, "Y": 16.7, "Pu": 23.5, "Te": 50.4}}, "ground_state": {"method": "r²SCAN+rVV10", "program": "our DFT code", "energy_above_hull_meV_per_atom": 0, "magnetic_order": "antiferromagnetic"}, "notes_on_the_results": {"notes": ["The remaining notes are on the crystal's structure and ground state.", "The ground state's moments on plutonium are the spins alone, without the orbital moments that spin–orbit coupling brings. The real moments on plutonium, and their order, may be quite different, or they may vanish.", "In its magnetic order, a distortion strains the crystal by up to 0.2%, which is averaged out in the structure that is given."]}, "run_times": {"this_property": ["Our DFT code, r²SCAN+rVV10 single point with Bader charges (24 atoms, 72 k-points, spin-polarised): 5.0 min on 16 vCPUs (Intel Xeon)."]}}